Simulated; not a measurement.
{"material": "Hf0.5Zr0.5O2 with Ti on 6.25% of the cation sites, as a (001) film at -3% biaxial strain", "wanted": "its permittivity, stiffness and piezoelectric constants", "series": ["Hf0.5Zr0.5O2 with 2 X on cation sites, in a cell of 32 formula units, as a (001) film at -3% strain: the element X changes", "Hf0.5Zr0.5O2 with 2 Ti on cation sites, in a cell of 32 formula units, as a (001) film: the strain changes", "Fluorite oxides with 2 Ti on cation sites, in a cell of 32 formula units, as a (001) film at -3% strain: the host changes"], "method": "Plane-wave PAW DFT in our DFT code, at 0 K, in a neutral periodic cell of 32 formula units, Hf15Zr15Ti2O64, with a smooth cutoff centred at 570 eV (510 in HSE06). Structures were searched with the learned potential PET-MAD, and relaxed on the forces of r²SCAN+rVV10. The cations are in one fixed quasi-random arrangement. The search for the tetragonal phase leans against forms in which Hf and Zr lose their eighth bond, so such a form can lie lower. The film is a bulk cell with no surfaces, whose plane is held at this strain from the same composition's stress-free polar phase (positive is tensile). It can stretch and shear out of that plane. The other phases are clamped to that plane, each in the lowest of the orientations that fit it best. One that wasn't found may last in an orientation that fits less well. Values in r²SCAN, PBEsol and LDA are each relaxed again in that functional, on its own lattice. Gaps are between the last filled and the first empty level on four k-points that include Γ, after a search for lower electronic states, and HSE06's are on the r²SCAN+rVV10 structures. Optical permittivities and Born charges are by perturbation theory, on k-points that our DFT code refines. The ions' harmonic response, the stiffness and the Berry phases are by finite differences on the k-point (¼, ¼, ¼).", "definitions": "Permittivities are relative and at fixed strain, stiffnesses are at fixed field, and piezoelectric constants are the proper ones. All are those of one domain, with no part from moving walls, hopping defects or a change of phase. Axes 1, 2 and 3 are x, y and z, which lie along or near each cell's a, b and c. In the polar phase a is the long axis, and c points along the polarisation as counted from the fluorite structure. The tetragonal phase has a cell like the fluorite's, and its fourfold axis is that of its largest shift, which is usually a. d33f is along the normal of the film, with the plane across it clamped. A mean is a third of the trace. Stiffnesses are the slopes of the stress in the strained state, and C13 is that of σ3. The effective polar frequency is that at which one vibration with all the Born charges' strength would give the ions' part of the permittivity. The shifts are means along axis 3, for a field or a strain along it, and linearity is tested only there. Coordinations are Hoppe's effective ones.", "known_errors": ["Mean errors of r²SCAN+rVV10 against measurements at room temperature, with marks that were set beforehand: monoclinic and polar fluorites' static permittivity, 17% on 4 values (mark 25%); bulk yttria-stabilised zirconia's static permittivity, 21% on 4 values (mark 20%) and 44% on 1 change with doping, which misses; doped tetragonal and cubic films' static permittivity, 41% on 6 values (mark 25%), which misses; yttria-stabilised zirconia's optical permittivity, 9% on 1 value (mark 10%).", "For HfO2 and its alloys alone, the sizes were off by these amounts: static permittivity −31 to +145% (8 values).", "For ZrO2 and its alloys alone, the sizes were off by these amounts: static permittivity −11 to +27% (6 values); optical permittivity +9% (1 value).", "Laboratories differ by up to about half on these permittivities. Stiffnesses, piezoelectric constants, strained films and uncompensated vacancies weren't checked against measurements.", "Against denser k-meshes, in one or two doped cells, the semilocal permittivities, stiffnesses and e33 moved by 0.2% at most, and the shears' e by under 2%, but the one k-point splits tetragonal HfO2's two equal principal values by up to 6%.", "In 16 polar cells VASP, along our DFT code's patterns of shifts, differed on average by 2.9% in the ions' part of ε33, 3.7% in e33 and 0.6% in C33.", "In 3 doped hafnias, the standard deviation between two or three quasi-random arrangements was 0 to 2% in the monoclinic phase's mean static permittivity, 1 to 5% in the polar one's, 18 to 39% in the tetragonal one's and 7 to 43% in e33.", "In 5 doped zirconias, the standard deviation between two or three quasi-random arrangements was 0 to 1% in the monoclinic phase's mean static permittivity, 1 to 10% in the polar one's, 2 to 7% in the tetragonal one's and 3 to 32% in e33."], "doubts": ["Some of these results are doubtful; see the notes after them."], "phases": {"polar orthorhombic (Pca2₁)": {"mean_static_permittivity": {"r²SCAN+rVV10": 22.2, "r²SCAN": 22.9, "PBEsol": 23.4, "LDA": 22.2}, "static_permittivity_normal_to_the_film": {"r²SCAN+rVV10": 24.2, "r²SCAN": 24.9, "PBEsol": 24.8, "LDA": 23.4}, "static_permittivity_11_22_33": {"r²SCAN+rVV10": [19.5, 23.0, 24.2], "r²SCAN": [20.1, 23.7, 24.9], "PBEsol": [20.7, 24.8, 24.8], "LDA": [19.6, 23.6, 23.4]}, "mean_optical_permittivity": {"r²SCAN+rVV10": 5.05, "r²SCAN": 5.03, "PBEsol": 5.5, "LDA": 5.51}, "e33_C_per_m2": {"r²SCAN+rVV10": -0.43, "r²SCAN": -0.26, "PBEsol": -0.35, "LDA": -0.61}, "e31_C_per_m2": {"r²SCAN+rVV10": -0.8, "r²SCAN": -0.97, "PBEsol": -0.73, "LDA": -0.57}, "e32_C_per_m2": {"r²SCAN+rVV10": -2.0, "r²SCAN": -1.97, "PBEsol": -1.88, "LDA": -1.85}, "e15_C_per_m2": {"r²SCAN+rVV10": -0.02, "r²SCAN": -0.06, "PBEsol": -0.01, "LDA": 0.04}, "e24_C_per_m2": {"r²SCAN+rVV10": 0.94, "r²SCAN": 0.94, "PBEsol": 0.99, "LDA": 1.01}, "d33f_pm_per_V": {"r²SCAN+rVV10": -0.99, "r²SCAN": -0.6, "PBEsol": -0.85, "LDA": -1.41}, "C11_C22_C33_GPa": {"r²SCAN+rVV10": [489, 403, 429], "r²SCAN": [474, 404, 429], "PBEsol": [470, 388, 415], "LDA": [501, 407, 436]}, "C23_C13_C12_GPa": {"r²SCAN+rVV10": [165, 149, 223], "r²SCAN": [162, 142, 212], "PBEsol": [161, 148, 216], "LDA": [170, 164, 237]}, "C44_C55_C66_GPa": {"r²SCAN+rVV10": [96, 110, 161], "r²SCAN": [94, 105, 156], "PBEsol": [88, 102, 153], "LDA": [93, 111, 162]}, "gap_eV": {"r²SCAN+rVV10": 3.45, "r²SCAN": 3.44, "PBEsol": 3.04, "LDA": 3.05, "HSE06": 4.74}, "lattice_constants_A": {"r²SCAN+rVV10": [5.086, 4.868, 5.151], "r²SCAN": [5.107, 4.88, 5.161], "PBEsol": [5.077, 4.864, 5.147], "LDA": [5.03, 4.827, 5.109]}, "what_explains_them_in_r²SCAN+rVV10": {"angles_deg": [90.2, 90.0, 90.0], "volume_per_cation_site_A3": 31.88, "density_g_per_cm3": 8.408, "by_element": {"Ti": {"coordination": 6.3, "bond_A": 2.013, "bader_charge_e": 2.35, "mean_born_charge_e": 5.19, "shift_against_O_pm_per_MV_per_cm": 0.82, "shift_against_O_pm_per_percent_of_strain": -0.49}, "Hf": {"coordination": 6.8, "bond_A": 2.107, "bader_charge_e": 2.72, "mean_born_charge_e": 5.28, "shift_against_O_pm_per_MV_per_cm": 0.71, "shift_against_O_pm_per_percent_of_strain": -0.59}, "Zr": {"coordination": 6.7, "bond_A": 2.118, "bader_charge_e": 2.68, "mean_born_charge_e": 5.37, "shift_against_O_pm_per_MV_per_cm": 0.79, "shift_against_O_pm_per_percent_of_strain": -0.6}, "O": {"coordination": 3.4, "bond_A": 2.102, "bader_charge_e": -1.34, "mean_born_charge_e": -2.66}}, "mean_stress_in_the_plane_GPa": -15.4, "anions'_mean_polar_shift_A": 0.314, "effective_polar_frequency_per_cm": 330, "ions'_part_of_the_permittivity_33": {"linear": 19.3, "between fields of ±1 MV/cm": 19.3}, "with_the_ions_clamped": {"e33_C_per_m2": 0.7, "C33_GPa": 457}, "ions'_part_of_e33_C_per_m2": {"linear": -1.13, "between strains of ±0.5%": -1.13}}}, "tetragonal (P4₂/nmc)": {"orientation": "It has its fourfold axis along the film's normal.", "mean_static_permittivity": {"r²SCAN+rVV10": 39.1, "r²SCAN": 32.0, "PBEsol": 43.0, "LDA": 39.3}, "static_permittivity_normal_to_the_film": {"r²SCAN+rVV10": 17.7, "r²SCAN": 18.3, "PBEsol": 19.2, "LDA": 19.2}, "static_permittivity's_principal_values": {"r²SCAN+rVV10": [17.7, 43.9, 55.8], "r²SCAN": [18.2, 34.6, 43.1], "PBEsol": [19.0, 48.7, 61.3], "LDA": [19.2, 44.8, 53.9]}, "mean_optical_permittivity": {"r²SCAN+rVV10": 4.97, "r²SCAN": 4.92, "PBEsol": 5.41, "LDA": 5.47}, "gap_eV": {"r²SCAN+rVV10": 3.89, "r²SCAN": 3.91, "PBEsol": 3.47, "LDA": 3.41, "HSE06": 5.2}, "lattice_constants_A": {"r²SCAN+rVV10": [5.086, 4.868, 5.268], "r²SCAN": [5.107, 4.88, 5.31], "PBEsol": [5.077, 4.864, 5.257], "LDA": [5.03, 4.827, 5.18]}, "share_of_Hf_and_Zr_with_eight_bonds_of_those_that_vacancies_allow": {"r²SCAN+rVV10": 0.73, "r²SCAN": 0.43, "PBEsol": 0.73, "LDA": 0.9}, "what_explains_them_in_r²SCAN+rVV10": {"angles_deg": [88.3, 89.8, 90.0], "volume_per_cation_site_A3": 32.59, "density_g_per_cm3": 8.224, "by_element": {"Ti": {"coordination": 4.4, "bond_A": 1.878, "bader_charge_e": 2.33, "mean_born_charge_e": 5.13, "shift_against_O_pm_per_MV_per_cm": 0.68}, "Hf": {"coordination": 6.3, "bond_A": 2.103, "bader_charge_e": 2.73, "mean_born_charge_e": 5.31, "shift_against_O_pm_per_MV_per_cm": 0.47}, "Zr": {"coordination": 6.5, "bond_A": 2.129, "bader_charge_e": 2.69, "mean_born_charge_e": 5.39, "shift_against_O_pm_per_MV_per_cm": 0.47}, "O": {"coordination": 3.1, "bond_A": 2.099, "bader_charge_e": -1.34, "mean_born_charge_e": -2.67}}, "mean_stress_in_the_plane_GPa": -9.8, "anions'_mean_tetragonal_shift_along_a_b_c_A": [0.0, 0.01, 0.3], "effective_polar_frequency_per_cm": 232, "ions'_part_of_the_permittivity_33": {"linear": 13.0, "between fields of ±1 MV/cm": 13.0}}}, "monoclinic (P2₁/c)": {"orientation": "It has its long axis (when stress-free) along the film's normal and its twofold axis in the film's plane.", "mean_static_permittivity": {"r²SCAN+rVV10": 18.5, "r²SCAN": 18.9, "PBEsol": 19.3, "LDA": 18.3}, "static_permittivity_normal_to_the_film": {"r²SCAN+rVV10": 15.7, "r²SCAN": 16.0, "PBEsol": 16.2, "LDA": 15.4}, "static_permittivity's_principal_values": {"r²SCAN+rVV10": [15.3, 19.6, 20.7], "r²SCAN": [15.4, 20.1, 21.2], "PBEsol": [15.8, 20.3, 21.7], "LDA": [15.2, 19.3, 20.6]}, "mean_optical_permittivity": {"r²SCAN+rVV10": 4.9, "r²SCAN": 4.86, "PBEsol": 5.32, "LDA": 5.34}, "gap_eV": {"r²SCAN+rVV10": 3.56, "r²SCAN": 3.53, "PBEsol": 3.11, "LDA": 3.13, "HSE06": 4.82}, "lattice_constants_A": {"r²SCAN+rVV10": [5.086, 4.868, 5.375], "r²SCAN": [5.107, 4.88, 5.407], "PBEsol": [5.077, 4.864, 5.386], "LDA": [5.03, 4.827, 5.335]}, "what_explains_them_in_r²SCAN+rVV10": {"angles_deg": [97.6, 90.0, 90.0], "volume_per_cation_site_A3": 32.98, "density_g_per_cm3": 8.128, "by_element": {"Ti": {"coordination": 5.8, "bond_A": 1.989, "bader_charge_e": 2.35, "mean_born_charge_e": 5.2, "shift_against_O_pm_per_MV_per_cm": 0.59}, "Hf": {"coordination": 6.6, "bond_A": 2.101, "bader_charge_e": 2.71, "mean_born_charge_e": 5.23, "shift_against_O_pm_per_MV_per_cm": 0.4}, "Zr": {"coordination": 6.6, "bond_A": 2.11, "bader_charge_e": 2.67, "mean_born_charge_e": 5.3, "shift_against_O_pm_per_MV_per_cm": 0.42}, "O": {"coordination": 3.3, "bond_A": 2.096, "bader_charge_e": -1.33, "mean_born_charge_e": -2.63}}, "mean_stress_in_the_plane_GPa": -14.2, "effective_polar_frequency_per_cm": 367, "ions'_part_of_the_permittivity_33": {"linear": 11.0, "between fields of ±1 MV/cm": 11.0}}}}, "changes": {"from": "Hf0.5Zr0.5O2 with Ti on 6.25% of the cation sites, as a (001) film at 0% biaxial strain", "the polar phase's static permittivity normal to the film": {"r²SCAN+rVV10": -2.4, "r²SCAN": -3.3, "PBEsol": -2.5, "LDA": -1.3, "methods_agree_on_the_sign": "yes"}, "the polar phase's e33, in C/m²": {"r²SCAN+rVV10": 1.38, "r²SCAN": 1.6, "PBEsol": 1.34, "LDA": 1.09, "methods_agree_on_the_sign": "yes"}, "the polar phase's d33 with its plane clamped, in pm/V": {"r²SCAN+rVV10": 3.78, "r²SCAN": 4.38, "PBEsol": 3.76, "LDA": 3.03, "methods_agree_on_the_sign": "yes"}, "the monoclinic phase's static permittivity normal to the film, with its long axis (when stress-free) along the film's normal and its twofold axis in the film's plane": {"r²SCAN+rVV10": -0.6, "r²SCAN": -0.7, "PBEsol": -0.7, "LDA": -0.5, "methods_agree_on_the_sign": "yes"}}, "r²SCAN+rVV10_structure_of_the_polar_phase": {"cell_A": [[10.171, 0.0, 0.0], [0.0, 9.736, 0.0], [-0.004, -0.029, 10.302]], "fractional_positions": {"Ti": "0.9819 0.9918 0.0006; 0.7681 0.4918 0.7499", "Hf": "0.9825 0.9891 0.5004; 0.0170 0.7617 0.2498; 0.9817 0.4906 0.5022; 0.0135 0.2599 0.7491; 0.7336 0.7586 0.5001; 0.7340 0.2633 0.5035; 0.5169 0.7571 0.7467; 0.5170 0.7595 0.2497; 0.4836 0.4893 0.9994; 0.4834 0.4898 0.5006; 0.5189 0.2638 0.7506; 0.2668 0.9880 0.2493; 0.2304 0.7629 0.0012; 0.2332 0.7608 0.4998; 0.2332 0.2564 0.9967", "Zr": "0.0146 0.7607 0.7514; 0.9829 0.4890 0.9980; 0.0165 0.2585 0.2509; 0.7683 0.9897 0.7521; 0.7678 0.9902 0.2487; 0.7366 0.7591 0.0002; 0.7672 0.4894 0.2513; 0.7347 0.2597 0.9977; 0.4842 0.9880 0.9984; 0.4848 0.9902 0.5006; 0.5167 0.2601 0.2504; 0.2657 0.9901 0.7516; 0.2656 0.4902 0.7503; 0.2659 0.4902 0.2479; 0.2331 0.2602 0.5002", "O": "0.8719 0.8518 0.8764; 0.8792 0.8516 0.6240; 0.8708 0.8502 0.3747; 0.8848 0.8542 0.1218; 0.9315 0.5822 0.8093; 0.8115 0.5850 0.5694; 0.9374 0.5867 0.3174; 0.8142 0.5854 0.0669; 0.8657 0.3556 0.8697; 0.8773 0.3540 0.6274; 0.8713 0.3504 0.3768; 0.8810 0.3485 0.1231; 0.9387 0.0860 0.8218; 0.8141 0.0877 0.5668; 0.9385 0.0843 0.3168; 0.8186 0.0805 0.0577; 0.6204 0.8905 0.8728; 0.6307 0.8977 0.6249; 0.6213 0.8981 0.3743; 0.6308 0.8967 0.1244; 0.6902 0.6528 0.8057; 0.5610 0.6665 0.5605; 0.6875 0.6645 0.3150; 0.5638 0.6635 0.0643; 0.6230 0.4014 0.8740; 0.6332 0.4045 0.6306; 0.6213 0.3989 0.3783; 0.6296 0.3986 0.1248; 0.6854 0.1628 0.8151; 0.5631 0.1683 0.5651; 0.6895 0.1654 0.3155; 0.5661 0.1617 0.0652; 0.3692 0.8487 0.8746; 0.3793 0.8498 0.6255; 0.3710 0.8501 0.3748; 0.3787 0.8497 0.1254; 0.4373 0.5850 0.8145; 0.3128 0.5858 0.5642; 0.4383 0.5845 0.3139; 0.3127 0.5858 0.0618; 0.3711 0.3500 0.8754; 0.3808 0.3518 0.6255; 0.3705 0.3520 0.3752; 0.3800 0.3498 0.1227; 0.4385 0.0859 0.8135; 0.3121 0.0840 0.5625; 0.4378 0.0840 0.3130; 0.3134 0.0843 0.0641; 0.1157 0.9031 0.8814; 0.1286 0.8987 0.6260; 0.1212 0.8999 0.3759; 0.1269 0.9007 0.1249; 0.1838 0.6648 0.8183; 0.0636 0.6649 0.5636; 0.1881 0.6664 0.3137; 0.0640 0.6611 0.0685; 0.1186 0.3963 0.8740; 0.1276 0.3993 0.6249; 0.1194 0.3997 0.3749; 0.1300 0.3905 0.1220; 0.1886 0.1678 0.8099; 0.0612 0.1645 0.5650; 0.1883 0.1644 0.3115; 0.0610 0.1514 0.0563"}}, "notes_on_the_results": {"doubts": ["The methods disagree widely on the polar phase's e33, in C/m²: from -0.61 to -0.26.", "In r²SCAN+rVV10, r²SCAN and PBEsol the tetragonal cell has distorted with the cell's own period, and only 43 to 73% of the Hf and Zr that could have eight bonds keep them. That can halve its permittivity. The other methods are in a less distorted form."]}, "run_times": ["one phase's search with PET-MAD, and its r²SCAN+rVV10 relaxations in our DFT code, 3 runs (96 atoms): 216 to 412 s each on 4 vCPUs (AMD EPYC).", "one phase's search with PET-MAD, and its r²SCAN+rVV10 relaxations in our DFT code, 3 runs (96 atoms): 200 to 458 s each on 8 vCPUs (AMD EPYC).", "one phase's r²SCAN+rVV10 relaxations in our DFT code as a clamped film, with starts and steps from PET-MAD, 3 runs (96 atoms): 179 to 433 s each on 8 vCPUs (Intel Xeon).", "r²SCAN+rVV10 relaxations and responses to fields and strains, for 3 phases, in our DFT code (96 atoms): 2,964 s on 16 vCPUs (AMD EPYC).", "the phases relaxed again in r²SCAN, in our DFT code, with steps from PET-MAD (96 atoms): 385 s on 8 vCPUs (Intel Xeon).", "r²SCAN relaxations and responses to fields and strains, for 3 phases, in our DFT code (96 atoms): 3,499 s on 16 vCPUs (AMD EPYC 9755).", "the phases relaxed again in PBEsol, in our DFT code, with steps from PET-MAD (96 atoms): 217 s on 8 vCPUs (Intel Xeon).", "PBEsol relaxations and responses to fields and strains, for 3 phases, in our DFT code (96 atoms): 1,650 s on 16 vCPUs (Intel Xeon 6975P-C).", "the phases relaxed again in LDA, in our DFT code, with steps from PET-MAD (96 atoms): 307 s on 8 vCPUs (Intel Xeon).", "LDA relaxations and responses to fields and strains, for 3 phases, in our DFT code (96 atoms): 1,109 s on 16 vCPUs (AMD EPYC 9R45).", "HSE06 single points in our DFT code, with a search for lower electronic states (96 atoms): 1,443 s on 16 vCPUs (Intel Xeon 6975P-C)."]}